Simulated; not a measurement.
{"formula": "SrAg2MnBr8", "space_group": "P2/m", "property": "band gap", "method": {"name": "HSE06, without phonons or spin–orbit coupling", "program": "dft", "known_error": "In our tests HSE06 and r²SCAN disagreed on which magnets are half-metals, as on Co₂MnSi and Co₂FeSi, and we have no test of one spin's gap against measurement."}, "notes": ["HSE06 exaggerates a metal's splitting of the spins, and can make a half-metal of one that really has no such gap, or no moments.", "The calculation keeps the crystal's symmetry, so it could miss a gap that needs orbitals or charges to order, or atoms to pair.", "The remaining notes are on the crystal's structure and ground state.", "r²SCAN+U+rVV10 can choose the wrong magnetic order, or give one to a crystal that really has none."], "caution": "The crystal's structure or ground state is in some doubt; see the notes after the results.", "values": {"band_gap_eV": 0.0, "gap_of_one_spin_eV": 4.19, "sizes_of_the_largest_moments_within_atomic_spheres_μB": {"Mn": 4.29, "Ag": 0.21, "Br": 0.19}}, "structure": {"cell": {"a": 6.742, "b": 8.089, "c": 7.028, "beta": 115.42}, "sites": [["Ag", "2i", 0, 0.254, 0], ["Sr", "1c", 0, 0, 0.5], ["Mn", "1f", 0, 0.5, 0.5], ["Br", "2m", 0.2551, 0, 0.2263], ["Br", "2n", 0.2343, 0.5, 0.2563], ["Br", "4o", 0.2666, 0.2838, 0.7473]], "relaxed_in": "r²SCAN+U+rVV10 (U = 1.7 eV on Mn)", "starting_structure": "a calculated one from the Alexandria database"}, "ground_state": {"method": "r²SCAN+U+rVV10", "program": "dft", "energy_above_hull_meV_per_atom": 62, "band_gap_eV": 0.0, "magnetic_order": "ferromagnetic"}, "notes_on_the_results": {"notes": ["It is a half-metal in HSE06: the minority spin has a gap of 4.19 eV, with the Fermi level about 0.5 eV above the gap's lower edge.", "In r²SCAN+U+rVV10 it is a half-metal too.", "The remaining notes are on the crystal's structure and ground state.", "The crystal comes out as a metal with its U, which suits insulators: a U favours moments, and an order of charges or orbitals that would open a gap can be missed."]}, "run_times": {"this_property": ["HSE06 single point with band energies (12 atoms, 48 k-points, bands at 11 k-points, spin-polarised): 93 s on 16 vCPUs (Intel Xeon).", "HSE06 single point with band energies (12 atoms, 48 k-points, bands at 11 k-points, spin-polarised): 70 s on 32 vCPUs (Intel Xeon).", "PBEsol+U single point, 2 runs (12 atoms, 8 k-points, spin-polarised): 12 to 21 s each on 4 vCPUs (Intel Xeon).", "PBEsol+U search for the lowest filling of the orbitals (12 atoms, 8 k-points, spin-polarised, light settings): 28 s on 4 vCPUs (Intel Xeon).", "Together these used 66 vCPU-minutes."]}}